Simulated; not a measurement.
{"formula": "Rh2AgB", "space_group": "R-3m", "property": "relaxed structure and formation energy", "method": {"name": "r²SCAN", "program": "dft", "known_error": "On alloys and other crystals with few anions or none in our tests, it missed measured formation enthalpies by 0.05 eV per atom and volumes by 1.5% on average. Its competing phases and elements may have used any of our builds. Put on one zero, their energies agreed within 0.13 meV per atom in nine of ten, but about one magnetic run in fifty ended in another state."}, "notes": ["A learned potential took the relaxation's first steps, and DFT finished it. No distortion of lower symmetry was looked for, except any that an order of spins or orbitals brings, so the crystal may be unstable against one.", "The hull is built from a list of measured and predicted phases of these elements, in the same method. Most of those were relaxed by a learned potential and then loosely by DFT, which in a few left the potential's cell as it was.", "In our tests the cohesive energies of 22 transition metals missed by 0.4 eV per atom on average, and a compound carries its elements' errors in proportion.", "The states at the Fermi level are averaged over about 0.1 eV.", "The formation energy is relative to fcc Rh, fcc Ag and α-rhombohedral B.", "Our list of phases has no other structure of this formula, so none was compared."], "values": {"formation_energy_eV_per_atom": -0.149, "energy_above_hull_meV_per_atom": 87, "cohesive_energy_eV_per_atom": 5.13, "band_gap_eV": 0.0, "states_at_fermi_level_per_eV_per_atom": 0.49, "unenhanced_sommerfeld_coefficient_mJ_per_K2_per_mol_of_atoms": 1.15, "density_g_per_cm3": 10.35, "volume_Å3_per_atom": 13.02, "magnetic_order": "none", "dimensions_of_bonding": 3, "is_polar": false, "nearest_neighbours_Å": {"Rh–B": 2.11, "Ag–Ag": 2.85}, "neighbours": {"Rh": "3 B at 2.11 Å, 9 Rh (6 at 2.85 and 3 at 3.11 Å) and 3 Ag at 2.89 Å", "Ag": "6 Ag at 2.85 Å and 6 Rh at 2.89 Å [cuboctahedron]", "B": "6 Rh at 2.11 Å [BRh₆ octahedron, angles 85 to 95°]"}, "lowest_mixture_of_other_formulas": [{"formula": "Rh2B", "space_group": "P2_1/m", "share_of_atoms": 0.75, "formation_energy_eV_per_atom": -0.316, "structure_is_from": "our own calculations"}, {"formula": "Ag", "share_of_atoms": 0.25}], "energy_above_that_mixture_meV_per_atom": 87}, "structure": {"cell": {"a": 2.851, "c": 22.196}, "sites": [["Rh", "6c", 0, 0, 0.2261], ["Ag", "3a", 0, 0, 0], ["B", "3b", 0, 0, 0.5]], "relaxed_in": "r²SCAN", "before_relaxation": {"source": "a calculated one from the Alexandria database", "space_group": "R-3m", "cell": {"a": 2.861, "c": 22.613}, "sites": [["Rh", "6c", 0, 0, 0.2263], ["Ag", "3a", 0, 0, 0], ["B", "3b", 0, 0, 0.5]]}}, "notes_on_the_results": {"notes": ["No lower state came from starting with parallel or opposed spins."]}, "run_times": {"relaxation_and_ground_state": ["The learned potential PET-MAD, first guess at the structure, which DFT may not use (4 atoms): 13 s on 4 vCPUs (Intel Xeon).", "r²SCAN single point, 9 runs: from 6 s (4 atoms, 169 k-points, spin-polarised) to 18 s (8 atoms, 361 k-points, spin-polarised, light settings) on 4 vCPUs (Intel Xeon), summing to 90 s.", "r²SCAN single point, 2 runs (8 atoms, 392 k-points, spin-polarised, light settings): 8 to 9 s each on 16 vCPUs (Intel Xeon).", "r²SCAN relaxation (4 atoms, 784 k-points, 6 steps): 11 s on 4 vCPUs (Intel Xeon).", "r²SCAN relaxation (4 atoms, 4,563 k-points, 8 steps): 17 s on 16 vCPUs (Intel Xeon).", "r²SCAN single point with band energies (4 atoms, 1,024 k-points, bands at 507 k-points): 12 s on 4 vCPUs (Intel Xeon).", "Together these used 17 vCPU-minutes."]}}